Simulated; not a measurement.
{"formula": "Ag2In2SiS6", "space_group": "Cc", "property": "surface energy and band edges", "of": {"face": "(1 1 0)", "terminations": ["S, with Si at 0.57 Å beneath it as cut", "2 Ag, with 2 S at 1.00 Å beneath it as cut"]}, "method": {"name": "r²SCAN on a slab, with HSE06 for the band edges that are marked so", "program": "dft", "known_error": "We haven't tested such a face's values against measurement."}, "notes": ["The cut breaks 6.0 Ag–S (2.54 to 2.75 Å) and 1.2 Si–S (2.14 Å) bonds per nm², for the two new faces together.", "The slab's two sides differ, so its energy and stress are their means, and any pair of numbers is in the order of the terminations.", "The slab is bare and stoichiometric. A learned potential (PET-OMat) chose its cut and starting positions, from which r²SCAN relaxed it, with its middle held. A reconstruction may have been missed.", "The remaining notes are on the crystal's structure and ground state.", "r²SCAN puts Cu's and Ag's filled d levels too high, so such a compound's gap is typically 0.6 to 1.1 eV too narrow, and can close."], "caution": "Some of these results are doubtful; see the notes after them.", "values": {"mean_surface_energy_J_per_m2": 0.35, "ionisation_energy_eV": null, "electron_affinity_eV": null, "mean_tensile_surface_stress_averaged_over_directions_N_per_m": -0.1, "outer_atoms_move_out_from_slab_middle_A": [{"S": -0.05}, {"Ag": {"least": -0.97, "greatest": -0.86}}]}, "structure": {"cell": {"a": 12.247, "b": 7.209, "c": 12.225, "beta": 109.39}, "sites": [["Ag", "4a", 0, 0.0871, 0], ["Ag", "4a", 0.1998, 0.2908, 0.6515], ["In", "4a", 0.019, 0.4055, 0.3023], ["In", "4a", 0.3388, 0.0616, 0.0001], ["Si", "4a", 0.2722, 0.2327, 0.2445], ["S", "4a", 0.0087, 0.2633, 0.4838], ["S", "4a", 0.2021, 0.2564, 0.0613], ["S", "4a", 0.2011, 0.003, 0.7994], ["S", "4a", 0.2231, 0.474, 0.3183], ["S", "4a", 0.393, 0.2293, 0.6156], ["S", "4a", 0.4551, 0.2401, 0.2957]], "relaxed_in": "r²SCAN", "starting_structure": "a calculated one from the Materials Project", "slab": {"atoms": 66, "thickness_A": 18.3, "surface_cell": {"a": 7.11, "b": 12.23, "gamma": 73.4}}}, "ground_state": {"method": "r²SCAN", "program": "dft", "energy_above_hull_meV_per_atom": 0, "magnetic_order": "none"}, "notes_on_the_results": {"notes": ["Once relaxed, the slab seems to have an electric field inside, which tilts its levels from one face to the other. So its levels are unreliable, and aren't given as values.", "Relaxing moves Ag atoms by up to 1.6 Å, so the values are of a face that has rearranged, and may no longer end as it was cut.", "Another cut of this face, which the learned potential puts about as low or lower, wasn't calculated to the end or failed a check."]}, "run_times": {"this_property": ["The learned potential PET-OMat, first guess at the structure, which DFT may not use (22 atoms): 8 s on 4 vCPUs (Intel Xeon).", "The learned potential PET-OMat, screening and relaxations of candidate slabs, 5 runs (at most 128 atoms): from 1.8 min (1 face) to 8.4 min (14 faces) on 16 vCPUs (AMD EPYC), summing to 19 min.", "r²SCAN single point, 29 runs: from 21 s (44 atoms, 6 k-points, cell with vacuum) to 11 min (88 atoms, 40 k-points, cell with vacuum) on 16 vCPUs (AMD EPYC), summing to 75 min.", "r²SCAN single point, 6 runs: from 32 s (22 atoms, 3×3×3 k-mesh) to 46 s (22 atoms, 28 k-points) on 4 vCPUs (AMD EPYC), summing to 4.1 min.", "r²SCAN relaxation in a fixed cell, 5 runs (cell with vacuum): from 57 s (44 atoms, 6 k-points, 8 steps) to 2.7 min (110 atoms, 4 k-points, 8 steps) on 16 vCPUs (AMD EPYC), summing to 7.3 min.", "r²SCAN single point with band energies, 2 runs (cell with vacuum): 2.8 min (66 atoms, 12 k-points, bands at 17 k-points) and 4.3 min (110 atoms, 4 k-points, bands at 14 k-points) on 16 vCPUs (AMD EPYC).", "r²SCAN single point with band energies, 2 runs (22 atoms, bands at 1 k-point): 27 s (18 k-points) and 37 s (32 k-points) on 4 vCPUs (AMD EPYC).", "HSE06 single point (22 atoms, 32 k-points): 32 s on 32 vCPUs (AMD EPYC).", "HSE06 single point, 2 runs (cell with vacuum): 3.9 min (66 atoms, 1 k-point) and 34 min (44 atoms, 6 k-points) on 16 vCPUs (AMD EPYC).", "Together these used 40 vCPU-hours.", "These runs were for 8 cuts of its faces together."]}}